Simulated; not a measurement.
{"formula": "WMn4Ru", "space_group": "F-43m", "property": "a calculation that gave no result", "of": {"calculation": "magnetocrystalline anisotropy", "settings": {"functional": "r2SCAN", "self-consistent": false}}, "method": {"name": "magnetocrystalline anisotropy, for the crystal as relaxed in r²SCAN", "program": "dft"}, "notes": ["The remaining notes are on the crystal's structure and ground state.", "r²SCAN can give a metal moments that are too large, or that the real one lacks, and can choose the wrong order."], "caution": "The crystal's structure or ground state is in some doubt; see the notes after the results.", "structure": {"cell": {"a": 6.711}, "sites": [["W", "4a", 0, 0, 0], ["Mn", "16e", 0.6246, 0.6246, 0.6246], ["Ru", "4c", 0.25, 0.25, 0.25]], "relaxed_in": "r²SCAN", "starting_structure": "a calculated one from the Alexandria database"}, "ground_state": {"method": "r²SCAN", "program": "dft", "energy_above_hull_meV_per_atom": 237, "magnetic_order": "antiferromagnetic"}, "notes_on_the_results": {"notes": ["The anisotropy is not settled, since the spins' response to spin–orbit coupling comes out unstable. An unstable response may be the method's fault, or the calculated collinear order may be no minimum.", "The remaining notes are on the crystal's structure and ground state.", "In its magnetic order, a distortion strains the crystal by up to 1.5%, which is averaged out in the structure that is given."]}, "run_times": {"this_calculation": ["r²SCAN single point with force-theorem magnetic anisotropy, stopped by an error, 3 runs (6 atoms, 8×8×8 k-mesh, spin-polarised): 43 to 63 s each on 16 vCPUs (AMD EPYC), summing to 2.5 min."]}}